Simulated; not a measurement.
{"formula": "MgMoO4", "space_group": "P2/c", "property": "core-level binding energy in X-ray photoemission", "of": {"line": "Mo 3d5/2"}, "method": {"name": "HSE06 without the valence electrons' spin–orbit coupling, with a core electron taken out of one atom in a supercell of 48 atoms, and the valence electrons relaxed (ΔSCF)", "program": "dft", "known_error": "In our tests without moments, this calculation in HSE06 put 15 measured lines of elements past Ti too low by 0.4 to 2.8 eV, so only differences between one element's crystals should be set against measurements."}, "notes": ["The hole leaves the supercell charged. The DFT code adds 0.58 eV for its periodic images, with the electrons' permittivity of 4.0 to 5.1 that it gives in r²SCAN.", "Counted from the valence band's top, an energy tells as much of that top as of the atom's charge, and a spectrum that is counted from the Fermi level would lie higher.", "The energies are the calculation's own, with no measured line to set their scale. In the supercell, the DFT code's search for a lower state of the electrons was off. Satellites, vibrations and surfaces are left out.", "The remaining notes are on the crystal's structure and ground state.", "The gap in r²SCAN is typically 20 to 30% too narrow, by our tests."], "caution": "The crystal's structure or ground state is in some doubt; see the notes after the results.", "structure": {"cell": {"a": 4.691, "b": 5.701, "c": 4.884, "beta": 89.98}, "sites": [["Mg", "2e", 0, 0.177, 0.25], ["Mo", "2f", 0.5, 0.6895, 0.25], ["O", "4g", 0.2438, 0.1217, 0.5975], ["O", "4g", 0.2836, 0.3931, 0.0591]], "relaxed_in": "r²SCAN", "starting_structure": "a calculated one from the Materials Cloud three-dimensional crystals database, as copied in the data set Massive Atomic Diversity"}, "values": {"binding_energy_from_the_valence_band_top_eV": 228.67, "counted_from": "the valence band's top"}, "ground_state": {"method": "r²SCAN", "program": "dft", "energy_above_hull_meV_per_atom": 6, "magnetic_order": "none"}, "notes_on_the_results": {"notes": ["The same calculation in plain r²SCAN gives 230.43 eV. Part of that difference is the core's own, and alike in all of the element's crystals.", "The remaining notes are on the crystal's structure and ground state.", "The crystal lies 6 meV per atom above another structure of this formula, a measured one (COD 2300504) in space group C2/m."]}, "run_times": {"this_property": ["HSE06 single point (12 atoms, 32 k-points): 10 s on 16 vCPUs (AMD EPYC).", "r²SCAN DFPT permittivity and Born charges with their ground state (12 atoms, 150 k-points, further k-points of its own for the field's response): 9 s on 16 vCPUs (AMD EPYC).", "pydefect, image-charge correction: 1 s on 4 vCPUs (AMD EPYC).", "HSE06 ΔSCF core-level binding energy from a ground state and a spin-polarised core-hole run (48 atoms, 2×2×2 k-mesh): 7.5 min on 16 vCPUs (AMD EPYC).", "r²SCAN single point (12 atoms, 32 k-points): 6 s on 4 vCPUs (AMD EPYC).", "r²SCAN ΔSCF core-level binding energy from a ground state and a spin-polarised core-hole run (48 atoms, 2×2×2 k-mesh): 33 s on 16 vCPUs (AMD EPYC).", "Together these used 2.2 vCPU-hours."]}}